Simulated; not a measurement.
{"formula": "Ba3Si5", "space_group": "Cmcm", "property": "electric field gradients and quadrupole couplings", "method": {"name": "r²SCAN", "program": "dft", "known_error": "In our tests on 74 crystals, 83 quadrupole couplings of various elements lay typically 10% from the measured ones, and within 25% four times in five, though small ones can be far off."}, "notes": ["The gradients are for atoms at rest. Vzz is the tensor's principal value of largest size. A coupling is the size of eQVzz/h, for the isotope's tabulated quadrupole moment Q (Stone, IAEA, INDC(NDS)-0833, 2021). A site's number counts its element's sites in the structure's order."], "caution": "Some of these results are doubtful; see the notes after them.", "values": {"sites": {"Ba1": {"Vzz_1e21_V_per_m2": 2.88, "asymmetry": 0.42, "Vzz_axis": "along a", "isotope": "137Ba", "quadrupole_coupling_size_MHz": 16.5, "highest_NQR_line_MHz": 8.47}, "Ba2": {"Vzz_1e21_V_per_m2": 2.68, "asymmetry": 0.24, "Vzz_axis": "at 79° to its shortest bond (to Si)", "isotope": "137Ba", "quadrupole_coupling_size_MHz": 15.3, "highest_NQR_line_MHz": 7.72}, "Si1": {"Vzz_1e21_V_per_m2": 1.36, "asymmetry": 0.95}, "Si2": {"Vzz_1e21_V_per_m2": -3.07, "asymmetry": 0.36}, "Si3": {"Vzz_1e21_V_per_m2": -2.0, "asymmetry": 0.15}}}, "structure": {"cell": {"a": 10.197, "b": 8.612, "c": 10.22}, "sites": [["Ba", "4c", 0, 0.1592, 0.25], ["Ba", "8e", 0.2881, 0, 0], ["Si", "4c", 0, 0.5832, 0.25], ["Si", "8f", 0, 0.2077, 0.5816], ["Si", "8g", 0.1711, 0.7838, 0.25]], "relaxed_in": "r²SCAN", "starting_structure": "a calculated one, made by putting other elements into a structure from the Materials Project or the Crystallography Open Database and relaxing it with the learned potential PET-OMat"}, "ground_state": {"method": "r²SCAN", "program": "dft", "energy_above_hull_meV_per_atom": 2, "magnetic_order": "none"}, "notes_on_the_results": {"notes": ["At Si1, Si2 and Si3, a coarser mesh of k-points may change the gradient by up to a quarter, or by 0.04 × 10²¹ V/m² where it is small.", "Where the asymmetry is near 1, Vzz's sign and axis say little."]}, "run_times": {"this_property": ["r²SCAN single point with electric field gradients, 2 runs (16 atoms): 8 s (192 k-points) and 15 s (500 k-points) on 16 vCPUs (AMD EPYC)."]}}